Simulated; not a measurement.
{"formula": "C4H12CaO10", "space_group": "P-1", "property": "surface energy and band edges", "of": {"face": "(0 0 1)", "termination": "half a plane of O, with 2 H at 0.29 Å beneath it as cut"}, "method": {"name": "r²SCAN+rVV10 on a slab, with HSE06 for the band edges that are marked so", "program": "dft", "known_error": "In our tests on ten faces, ionisation energies were on average 0.4 eV off in HSE06 and 0.8 in r²SCAN, and up to 1.1 and 1.7 too low (MgO), and seven faces' affinities 0.3 and 0.4 eV off on average, and up to 0.9 and 1.2; the surface energy is untested."}, "notes": ["The band edges are the crystal's own, and leave out the face's states in the gap.", "Layers, chains or molecules can stay where the learned potential left them, with forces under the limit, so the outer atoms' moves are unsure.", "The cut leaves half of one plane on each side, and a face that ends in a whole plane can have very different values.", "The cut breaks 4.2 Ca–O (2.39 Å) bonds per nm², besides 8.4 H···O (1.72 to 1.74 Å) hydrogen bonds, for the two new faces together.", "The slab is bare and stoichiometric. A learned potential (PET-OMat) chose its cut and starting positions, from which r²SCAN+rVV10 relaxed it, with its middle held. A reconstruction may have been missed.", "The remaining notes are on the crystal's structure and ground state.", "The gap in r²SCAN+rVV10 is typically 20 to 30% too narrow, by our tests."], "caution": "Some of these results are doubtful; see the notes after them.", "structure": {"cell": {"a": 6.097, "b": 8.205, "c": 10.229, "alpha": 94.67, "beta": 105.09, "gamma": 108.43}, "sites": [["Ca", "2i", 0.1491, 0.3026, 0.2263], ["H", "2i", 0.0217, 0.2542, 0.7937], ["H", "2i", 0.1827, 0.5112, 0.9313], ["H", "2i", 0.1804, 0.9419, 0.045], ["H", "2i", 0.2122, 0.8629, 0.6338], ["H", "2i", 0.2542, 0.7834, 0.0328], ["H", "2i", 0.2306, 0.0195, 0.4097], ["H", "2i", 0.2825, 1.008, 0.7668], ["H", "2i", 0.2636, 0.2613, 0.6283], ["H", "2i", 0.3315, 0.5265, 0.5684], ["H", "2i", 0.3881, 0.1937, 0.0352], ["H", "2i", 0.4726, 0.1715, 0.4435], ["H", "2i", 0.5122, 0.1589, 0.178], ["C", "2i", 0.0778, 0.369, 0.746], ["C", "2i", 0.1222, 0.6522, 0.3856], ["C", "2i", 0.3108, 0.3745, 0.7087], ["C", "2i", 0.488, 0.3566, 0.837], ["O", "2i", 0.1113, 0.8168, 0.004], ["O", "2i", 0.1185, 0.5232, 0.8348], ["O", "2i", 0.1834, 0.5222, 0.4091], ["O", "2i", 0.2168, 0.8818, 0.7303], ["O", "2i", 0.2129, 0.7997, 0.4636], ["O", "2i", 0.2978, 0.1417, 0.4013], ["O", "2i", 0.3272, 0.5137, 0.1003], ["O", "2i", 0.3541, 0.152, 0.1175], ["O", "2i", 0.416, 0.5319, 0.6668], ["O", "2i", 0.4336, 0.2099, 0.8752]], "relaxed_in": "r²SCAN+rVV10", "starting_structure": "a measured one from the Crystallography Open Database", "slab": {"atoms": 162, "thickness_A": 29.2, "surface_cell": {"a": 6.1, "b": 8.2, "gamma": 108.4}}}, "values": {"surface_energy_J_per_m2": 0.43, "ionisation_energy_eV": 7.22, "electron_affinity_eV": 2.38, "ionisation_energy_hse06_eV": 8.04, "electron_affinity_hse06_eV": 1.9, "gap_at_face_eV": 4.67, "filled_surface_states_above_valence_top_eV": 0.17, "tensile_surface_stress_averaged_over_directions_N_per_m": 0.7, "outer_atoms_move_out_from_slab_middle_A": {"O": 0.13}}, "ground_state": {"method": "r²SCAN+rVV10", "program": "dft", "energy_above_hull_meV_per_atom": 71, "magnetic_order": "none"}, "notes_on_the_results": {"notes": ["Relaxing moves H atoms by up to 1.0 Å, so the values are of a face that has rearranged, and may no longer end as it was cut.", "Another cut of this face gives 0.4 J/m².", "The remaining notes are on the crystal's structure and ground state.", "Its volume ends 5% smaller than in the measured structure from which it began. The calculation leaves out thermal and zero-point expansion."]}, "run_times": {"this_property": ["The learned potential PET-OMat, first guess at the structure, which DFT may not use (54 atoms): 24 s on 4 vCPUs (AMD EPYC).", "The learned potential PET-OMat, screening and relaxations of candidate slabs, 4 runs: from 3.5 min (at most 128 atoms, 1 face) to 16 min (at most 200 atoms, 5 faces) on 16 vCPUs (Intel Xeon), summing to 37 min.", "r²SCAN+rVV10 relaxation in a fixed cell, 7 runs (cell with vacuum): from 28 s (108 atoms, 6 k-points, 8 steps) to 2.2 min (162 atoms, 4 k-points, 8 steps) on 16 vCPUs, summing to 5.8 min.", "r²SCAN+rVV10 single point, 13 runs: from 8 s (54 atoms, 32 k-points) to 64 s (162 atoms, 8 k-points, cell with vacuum) on 16 vCPUs, summing to 5.8 min.", "r²SCAN+rVV10 single point with band energies, 5 runs: from 8 s (54 atoms, 18 k-points, bands at 1 k-point) to 68 s (162 atoms, 8 k-points, bands at 17 k-points, cell with vacuum) on 16 vCPUs, summing to 3.4 min.", "HSE06 single point with band energies (54 atoms, 12 k-points, bands at 2 k-points): 15 s on 16 vCPUs (AMD EPYC).", "HSE06 single point, 3 runs (108 atoms, 4 k-points, cell with vacuum): 41 to 92 s each on 16 vCPUs, summing to 3.3 min.", "Together these used 15 vCPU-hours.", "These runs were for 4 cuts of its faces together."]}}